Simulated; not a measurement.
{"formula": "MgNi3B", "space_group": "Pm-3m", "property": "plasma frequency and Fermi velocity", "method": {"name": "r²SCAN", "program": "The DFT code and BoltzTraP2 26.3.1", "known_error": "In our tests on 28 metals, its plasma frequencies missed the measured ones by 13% in the median and were mostly too high, most of all in the magnets Fe and FeSn, at 1.7 and 2.6 times the measured."}, "notes": ["BoltzTraP2 interpolated the bands from 140 irreducible k-points. The sums over the Fermi surface are at 300 K, without spin–orbit coupling. The plasma frequency is Drude's, unscreened. All electrons are taken to have one mean free path λ, which isn't calculated. Correlations that make electrons heavier are left out.", "These are the figures of the magnetic order that is given, and can change much with that order."], "caution": "The crystal's structure or ground state is in some doubt; see the notes after the results.", "values": {"plasma_frequency_eV": 3.94, "rms_fermi_velocity_1e5_m_per_s": 3.23, "resistivity_times_mean_free_path_1e-16_ohm_m2": 12.3, "spin_polarisation_of_current_percent": 45}, "structure": {"cell": {"a": 3.826}, "sites": [["Mg", "1a", 0, 0, 0], ["Ni", "3c", 0, 0.5, 0.5], ["B", "1b", 0.5, 0.5, 0.5]], "relaxed_in": "r²SCAN", "starting_structure": "a calculated one from the Materials Project"}, "ground_state": {"method": "r²SCAN", "program": "dft", "energy_above_hull_meV_per_atom": 74, "magnetic_order": "ferromagnetic", "kind_of_order_is_decided_in_this_method": false}, "notes_on_the_results": {"notes": ["The mean plasma frequency is 3.36 eV for the majority spin and 2.06 eV for the minority spin, which add in squares. In these sums the two spins have 0.29 and 0.34 states per eV and atom, with root-mean-square velocities of 4.05 and 2.30 × 10⁵ m/s. With one relaxation time, the current's spin polarisation is 45%, in favour of the majority spin.", "The remaining notes are on the crystal's structure and ground state.", "The magnetic order is undecided, since the lowest states are too close to rank with confidence. DFT often gives a metal weak moments that the real one lacks, so this one's may not be real."]}, "run_times": {"this_property": ["r²SCAN single point with band energies, 3 runs (5 atoms, 1,458 k-points, spin-polarised): from 14 s (bands at 60 k-points) to 28 s (bands at 320 k-points) on 4 vCPUs (AMD EPYC), summing to 59 s.", "BoltzTraP2, band interpolation and Boltzmann transport, 2 runs (5 atoms, 5 bands): 10 s (60 irreducible k-points) and 11 s (140 irreducible k-points) on 4 vCPUs (AMD EPYC).", "Together these used 5.3 vCPU-minutes."]}}